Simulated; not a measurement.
{"material": "amorphous Hf₇₁Ta₂₉ oxide", "family": "amorphous high-κ oxides", "design": {"base": "Hf", "second": "Ta", "second_percent": 29, "third": null, "third_percent": 0, "fourth": null, "fourth_percent": 0, "nitrogen": 0}, "nominal_atomic_percent": {"Hf": 22.58, "O": 68.2, "Ta": 9.22}, "method": "One cell of this glass, which learned potentials quenched from the melt and DFT then relaxed. One cell's values scatter about the glass's. Springs kept the hot anions from pairing. So fast a quench leaves more disorder than a real glass has, and the composition may really crystallise or unmix. VASP then calculated the cells in r²SCAN+rVV10 at one k-point, without spin. A cell counts as relaxed if no force is over 0.15 eV/Å. A learned potential proposes how the ions follow a strain or a field, and directions in which it slides are pinned. That can leave one cell's modulus a fifth too high. The moduli are Voigt's averages, an upper bound. Neighbours are counted within 1.32 times the cation's usual distance to its three nearest anions, and their means are over the cations. The mean bond length averages each kind of bond's median. The formation energy is from the elements' crystals and molecules, whose runs had their own cutoff and k-meshes, with no correction. The electrons' responses are plain r²SCAN's. The spectrum is of independent electrons on a finer mesh, with the empty bands raised by HSE06's shift. Tauc's line is fitted where α is 30,000 to 200,000 per cm, and no gap is given where it ends well below the cells' lowest transitions. The index is at 633 nm, from ε∞ in a finite field, with that spectrum's dispersion.", "check_against_measurements": {"summary": "Against measurements on dense films and bulk glasses of oxides and oxynitrides, this method's mean error, and its root-mean-square error in a change, were: density 1% low and 5% (45 cases); Young's modulus 18% low and 21% (29 cases); index 1% high and 3% (34 cases); dielectric constant κ 3% low and 37% (76 cases); Tauc gap 13% low and 23% (31 cases, and 1 with no value). Over amorphous materials of all sorts, they were 1% high and 2% for 50 bond lengths, and 1% high and 13% for 53 coordination numbers. No formation energy or thermal conductivity was compared.", "properties": {"density": {"bar": "met", "least_change_taken_as_resolved": "12%"}, "Young's modulus": {"bar": "missed, with an error in a change of 21% (23% among films), against a bar of 11% and 64% for predicting no change", "least_change_taken_as_resolved": "26%"}, "refractive index": {"bar": "missed, with an error in a change of 4.1% among films, against a bar of 3.5% and 19% for predicting no change", "least_change_taken_as_resolved": "7%"}, "dielectric constant κ": {"bar": "missed, with an error in a change of 37% (45% among films), against a bar of 15% and 90% for predicting no change", "least_change_taken_as_resolved": "57%"}, "Tauc gap": {"bar": "missed, with an error in a change of 23%, against a bar of 9% and 39% for predicting no change", "least_change_taken_as_resolved": "26%"}, "mean bond length": {"bar": "missed, with an error in a change of 2.7% among films, against a bar of 2% and 22% for predicting no change", "least_change_taken_as_resolved": "4%"}, "mean coordination number": {"bar": "missed, with an error in a change of 13% (15% among films), against a bar of 10% and 69% for predicting no change", "least_change_taken_as_resolved": "17%"}}}, "atoms_in_the_cell": {"Hf": 23, "O": 71, "Ta": 10}, "density_g_per_cm3": 8.813, "youngs_modulus_gpa": 129.883, "mean_coordination": 6.091, "mean_bond_length_angstrom": 2.061, "formation_energy_ev_per_atom": -3.485, "static_dielectric_constant": 18.411, "refractive_index": 2.096, "tauc_gap_ev": 5.079, "bulk_modulus_gpa": 123.32, "shear_modulus_gpa": 49.032, "electronic_dielectric_constant": 4.248, "hse06_gap_between_levels_at_gamma_ev": 4.936, "failures": [], "structure_from_the_learned_potential": {"cubic_cell_side_angstrom": 11.026, "positions_angstrom": {"Hf": [[7.525, 0.929, 6.865], [10.924, 8.022, 10.224], [2.622, 8.983, 5.629], [4.814, 6.537, 1.686], [0.607, 9.12, 2.821], [10.671, 2.733, 1.696], [3.117, 9.895, 8.856], [0.868, 0.214, 10.793], [2.54, 6.165, 4.105], [8.746, 4.848, 9.86], [10.35, 3.24, 7.573], [5.783, 6.74, 5.165], [7.687, 4.989, 2.445], [3.038, 2.706, 8.708], [2.361, 1.409, 2.454], [10.742, 5.931, 1.69], [4.708, 3.797, 3.677], [8.342, 8.194, 7.319], [7.145, 1.665, 3.57], [2.299, 6.29, 7.907], [2.765, 4.339, 0.519], [10.208, 10.959, 5.331], [1.555, 2.749, 5.457]], "O": [[10.707, 4.145, 5.709], [5.572, 4.542, 1.762], [6.904, 3.667, 3.744], [9.49, 8.321, 8.931], [6.252, 7.075, 0.323], [10.091, 1.171, 0.473], [7.924, 10.895, 11.025], [3.398, 3.148, 2.235], [8.758, 1.519, 2.373], [9.243, 4.817, 7.945], [8.408, 1.148, 5.071], [10.344, 9.714, 0.69], [1.429, 10.672, 1.804], [9.568, 4.241, 2.317], [6.865, 6.42, 6.869], [9.827, 7.161, 6.512], [10.141, 10.577, 3.291], [1.521, 9.431, 10.057], [6.478, 10.808, 3.457], [4.312, 6.175, 8.178], [5.73, 0.255, 6.501], [2.521, 1.225, 4.471], [3.922, 7.383, 5.489], [0.644, 2.38, 3.324], [4.249, 2.976, 10.678], [7.333, 8.22, 5.117], [6.187, 1.898, 1.66], [10.47, 0.155, 9.336], [8.066, 9.217, 2.294], [6.647, 6.68, 3.175], [8.851, 10.057, 6.541], [2.797, 5.857, 1.95], [9.809, 3.078, 9.803], [0.549, 7.698, 1.319], [7.66, 4.28, 0.516], [6.76, 8.366, 8.842], [2.354, 4.371, 9.551], [0.014, 1.544, 6.114], [1.443, 6.306, 6.001], [8.834, 6.672, 1.955], [4.484, 8.319, 2.499], [0.532, 5.792, 3.596], [1.477, 2.024, 0.686], [7.171, 2.295, 10.014], [3.203, 2.09, 6.666], [1.337, 3.402, 7.533], [2.515, 8.296, 7.619], [4.126, 5.9, 10.835], [9.115, 1.697, 7.868], [7.553, 10.992, 8.713], [4.786, 3.519, 8.142], [2.067, 8.131, 3.757], [4.518, 5.836, 3.67], [8.755, 5.819, 4.375], [1.091, 6.8, 9.288], [5.795, 9.883, 0.698], [7.119, 2.973, 6.906], [0.818, 9.828, 5.143], [0.731, 4.372, 0.959], [5.139, 1.949, 4.468], [3.994, 10.12, 4.514], [3.132, 10.548, 6.9], [9.944, 6.156, 10.724], [3.944, 0.35, 1.937], [10.157, 7.994, 3.931], [2.802, 4.159, 4.655], [6.742, 5.314, 9.21], [4.484, 8.586, 9.737], [5.375, 4.751, 5.659], [4.901, 10.99, 9.229], [2.333, 0.827, 9.388]], "Ta": [[8.328, 7.8, 3.508], [4.128, 0.705, 5.633], [9.035, 10.721, 1.606], [5.411, 6.842, 9.66], [6.158, 4.476, 7.378], [6.273, 9.977, 9.884], [8.942, 1.16, 9.748], [6.054, 3.052, 0.285], [5.096, 10.075, 2.44], [10.442, 5.962, 5.225]]}}, "structure_relaxed_by_dft": {"cubic_cell_side_angstrom": 10.993, "positions_angstrom": {"Hf": [[7.51, 0.876, 6.84], [10.878, 8.005, 10.209], [2.601, 8.925, 5.645], [4.807, 6.536, 1.675], [0.616, 9.101, 2.824], [10.625, 2.731, 1.674], [3.099, 9.847, 8.833], [0.86, 0.209, 10.749], [2.538, 6.145, 4.085], [8.737, 4.83, 9.826], [10.325, 3.221, 7.548], [5.762, 6.716, 5.143], [7.671, 4.994, 2.424], [3.033, 2.691, 8.675], [2.351, 1.424, 2.432], [10.716, 5.923, 1.691], [4.703, 3.785, 3.665], [8.292, 8.161, 7.307], [7.14, 1.684, 3.578], [2.28, 6.19, 7.914], [2.749, 4.351, 0.51], [10.182, 10.929, 5.321], [1.539, 2.752, 5.423]], "O": [[10.669, 4.121, 5.683], [5.572, 4.544, 1.731], [6.886, 3.677, 3.728], [9.437, 8.29, 8.913], [6.26, 7.036, 0.321], [10.043, 1.157, 0.462], [7.877, 10.85, 0.002], [3.384, 3.166, 2.219], [8.74, 1.531, 2.357], [9.184, 4.792, 7.898], [8.411, 1.151, 5.053], [10.307, 9.689, 0.682], [1.424, 10.652, 1.8], [9.546, 4.243, 2.312], [6.853, 6.396, 6.856], [9.788, 7.148, 6.501], [10.103, 10.547, 3.29], [1.519, 9.392, 10.042], [6.494, 10.787, 3.437], [4.309, 6.144, 8.148], [5.708, 0.222, 6.481], [2.514, 1.232, 4.444], [3.906, 7.343, 5.475], [0.631, 2.388, 3.316], [4.213, 2.973, 10.636], [7.299, 8.203, 5.113], [6.173, 1.921, 1.665], [10.439, 0.126, 9.286], [8.032, 9.177, 2.274], [6.626, 6.673, 3.161], [8.818, 10.032, 6.52], [2.786, 5.85, 1.948], [9.808, 3.071, 9.769], [0.567, 7.687, 1.323], [7.667, 4.257, 0.505], [6.73, 8.321, 8.819], [2.372, 4.406, 9.486], [0.024, 1.544, 6.129], [1.426, 6.289, 5.989], [8.814, 6.669, 1.945], [4.463, 8.291, 2.518], [0.537, 5.767, 3.588], [1.454, 2.027, 0.671], [7.166, 2.29, 9.981], [3.177, 2.071, 6.653], [1.346, 3.445, 7.505], [2.519, 8.238, 7.617], [4.096, 5.911, 10.798], [9.067, 1.693, 7.843], [7.532, 10.93, 8.687], [4.786, 3.485, 8.116], [2.058, 8.102, 3.76], [4.515, 5.812, 3.646], [8.724, 5.81, 4.355], [1.064, 6.782, 9.252], [5.756, 9.848, 0.727], [7.093, 2.929, 6.854], [0.826, 9.809, 5.128], [0.727, 4.369, 0.933], [5.136, 1.94, 4.454], [3.983, 10.085, 4.486], [3.126, 10.499, 6.881], [9.923, 6.14, 10.698], [3.939, 0.377, 1.921], [10.145, 7.97, 3.939], [2.812, 4.147, 4.649], [6.72, 5.269, 9.194], [4.478, 8.568, 9.707], [5.366, 4.731, 5.636], [4.874, 10.982, 9.227], [2.313, 0.825, 9.353]], "Ta": [[8.308, 7.782, 3.511], [4.108, 0.697, 5.618], [8.995, 10.695, 1.611], [5.411, 6.815, 9.613], [6.163, 4.444, 7.349], [6.233, 9.942, 9.88], [8.905, 1.136, 9.71], [6.03, 3.063, 0.275], [5.061, 10.056, 2.478], [10.422, 5.951, 5.22]]}}, "run_times": ["melt and quench on the learned potential PET-MAD-S 1.6 (with VASP's single points, to correct its pressure), 5 runs (97 to 104 atoms): 4,919 to 8,548 s each on 4 vCPUs (AMD EPYC).", "r²SCAN+rVV10 relaxation in VASP, 6 runs (97 to 104 atoms): 512 to 901 s each on 16 vCPUs (AMD EPYC).", "r²SCAN response to a field in VASP, 4 runs (97 to 104 atoms): 1,697 to 2,382 s each on 16 vCPUs (AMD EPYC).", "r²SCAN+rVV10 force constants in VASP, 4 runs (97 to 104 atoms): 604 to 1,343 s each on 16 vCPUs (AMD EPYC).", "r²SCAN+rVV10 elastic constants in VASP, 6 runs (97 to 104 atoms): 888 to 1,805 s each on 16 vCPUs (AMD EPYC, Intel Xeon).", "HSE06 levels in VASP, 4 runs (97 to 104 atoms): 205 to 303 s each on 16 vCPUs (AMD EPYC, Intel Xeon).", "r²SCAN optical spectrum in VASP, 4 runs (97 to 104 atoms): 766 to 1,106 s each on 16 vCPUs (AMD EPYC).", "melt and quench on the learned potential PET-MAD-S 1.6 (104 atoms): 4,305 s on 4 vCPUs (Intel Xeon)."]}